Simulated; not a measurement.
{"formula": "Ba2YScS5", "space_group": "Cmc2_1", "property": "band gap under pressure", "method": {"name": "r²SCAN+rVV10, from cells of slightly less and more volume with the shape and atoms relaxed, at 0 K", "program": "dft", "known_error": "In our tests of r²SCAN on nine mostly stiff crystals without moments, the gap's dE/d ln V was on average 1.0 eV from the measured one and its dE/dP 7 meV per GPa, though a soft crystal's error per GPa can be many times that."}, "notes": ["The remaining notes are on the crystal's structure and ground state.", "The gap in r²SCAN+rVV10 is typically 20 to 30% too narrow, by our tests."], "values": {"gap_slope_with_pressure_meV_per_GPa": -57.1, "gap_slope_with_log_volume_eV": 2.95, "least_direct_gap_slope_with_log_volume_eV": 2.38, "hydrostatic_bulk_modulus_GPa": 51.6}, "structure": {"cell": {"a": 4.187, "b": 17.012, "c": 13.14}, "sites": [["Ba", "4a", 0, 0.1066, 0], ["Ba", "4a", 0, 0.1425, 0.3844], ["Y", "4a", 0, 0.2121, 0.673], ["Sc", "4a", 0, 0.4736, 0.2348], ["S", "4a", 0, 0.0517, 0.64], ["S", "4a", 0, 0.2832, 0.0375], ["S", "4a", 0, 0.3234, 0.3059], ["S", "4a", 0, 0.3726, 0.6905], ["S", "4a", 0, 0.4899, 0.9119]], "relaxed_in": "r²SCAN+rVV10", "starting_structure": "a calculated one from the Alexandria database"}, "ground_state": {"method": "r²SCAN+rVV10", "program": "dft", "energy_above_hull_meV_per_atom": 56, "band_gap_eV": 2.16, "magnetic_order": "none"}, "notes_on_the_results": {"notes": ["With 2% less and more volume (steps of 0.02 in ln V), and the shape and atoms relaxed, the pressure changes by +1.09 and −0.98 GPa, which is a bulk modulus of 51.6 GPa. Each 1% of volume changes a by 0.25%, b by 0.19% and c by 0.57%.", "The r²SCAN+rVV10 gap changes by −59 meV when squeezed and by +59 meV when stretched, so dE/d ln V is 2.95 eV and dE/dP is −57.1 meV per GPa.", "The least direct gap changes by −52 meV when squeezed and by +43 meV when stretched, so its dE/d ln V is 2.38 eV and its dE/dP is −46.1 meV per GPa."]}, "run_times": {"this_property": ["r²SCAN+rVV10 relaxation in a fixed cell, 6 runs (18 atoms, 96 k-points): from 15 s (1 step) to 43 s (5 steps) on 16 vCPUs (AMD EPYC), summing to 2.8 min.", "r²SCAN+rVV10 single point with band energies, 3 runs (18 atoms, 24 k-points, bands at 54 k-points): 14 to 21 s each on 16 vCPUs (AMD EPYC), summing to 53 s.", "Together these used 59 vCPU-minutes."]}}